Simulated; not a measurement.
{"formula": "RhBi2", "space_group": "C2/m", "property": "Bader charges", "method": {"name": "r²SCAN+rVV10, with Bader's analysis of the density", "program": "our DFT code", "known_error": "In our tests on over 100 crystals, our DFT code's and VASP's mean charges of an element differed by 0.01 e in the median, and by about 0.3 e at most, in perchlorates, where our DFT code's match a calculation with all the electrons."}, "notes": ["Sites are numbered by element in the order of the structure's list, and are given only where an element's atoms differ by 0.05 e or more.", "A Bader charge is not an oxidation state: in a salt it's usually smaller, and in an alloy it also counts how the atoms share the space.", "Our own script averages the atoms' charges, and gives any maximum of the density on a bond between two like atoms of a non-metal or metalloid to those atoms.", "Electrons between the atoms, as in an electride, count as an atom's unless the density has a maximum there.", "The values leave out spin–orbit coupling."], "structure": {"cell": {"a": 12.789, "b": 4.2, "c": 5.758, "beta": 104.36}, "sites": [["Rh", "4i", 0.2311, 0, 0.3251], ["Bi", "4i", 0.1567, 0, 0.8227], ["Bi", "4i", 0.4105, 0, 0.6997]], "relaxed_in": "r²SCAN+rVV10", "starting_structure": "a calculated one from the Alexandria database"}, "values": {"mean_charges_e": {"Rh": -0.6, "Bi": 0.3}, "charges_of_unlike_sites_e": {"Bi1": 0.35, "Bi2": 0.24}, "mean_basin_volumes_Å3": {"Rh": 18.7, "Bi": 28.1}}, "ground_state": {"method": "r²SCAN+rVV10", "program": "our DFT code", "energy_above_hull_meV_per_atom": 56, "magnetic_order": "none"}, "notes_on_the_results": {"notes": ["The remaining notes are on the crystal's structure and ground state.", "The crystal lies 56 meV per atom above another structure of this formula, a measured one (COD 1540264) in space group P2_1/c."]}, "run_times": {"this_property": ["Our DFT code, r²SCAN+rVV10 single point with Bader charges (6 atoms, 675 k-points): 20 s on 16 vCPUs (Intel Xeon)."]}}